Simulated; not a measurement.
{"film": "amorphous SiO₂", "gas": "H₂S", "bond": "Si–O", "reaction": "Si–O + H₂S → Si–SH + H–O", "method": "Plane-wave PAW DFT in VASP 6.6.1, at Γ, in fixed periodic cells with one molecule and no spin. The learned potential PET-MAD, with D3(BJ), proposed paths from each bond's roomiest sides, chose the bonds that DFT repeats, and chose the optimiser's steps. r²SCAN+rVV10 converged every minimum and saddle on its own forces at 400 eV, and relaxed down both sides of each saddle. Vibrations, and the energies that an outcome or a doubt quotes, are also at those settings. The other energies are single points at those structures, at 600 eV and with harder PAW datasets for most non-metals, in r²SCAN+rVV10, r²SCAN, rev-vdW-DF2 and PBE0-D3(BJ), of which the last three may prefer other structures. The top and the products were also tried as a triplet and with opposed spins, in r²SCAN+rVV10.", "cells": "The film is modelled by 6 periodic cells, with no surface, which were chosen from 12 for a low energy, a wide gap and few dangling bonds. First the learned potential PET-MAD-S 1.6 quenched them from the melt at a median of about 80 K/ps, with springs to keep hot anions from pairing. r²SCAN, in an earlier build of our DFT code, then aged each by keeping whichever of over 100 local disturbances lowered it, and r²SCAN+rVV10 relaxed it to zero stress. This record uses 3 of them, with their atoms relaxed again in VASP.", "atoms_in_a_cell": {"O": 72, "Si": 36}, "check_against_measurements": "These reactions missed our check against the literature, which is thin, and covers only H₂O and H₂ at Si–O, Ge–O, Si–Si and Si–N. With zero-point energies, r²SCAN+rVV10's lowest energies of reaction were 0.5 to 1.6 eV under four measured enthalpies, in silica, a sodium silicate and amorphous silicon, with one sign right. That mean error of 1.1 eV, or 530% of their size, misses both our first mark of 35% and the looser 0.3 eV that replaced it. Looking afterwards, we found each measured value between our lowest and typical ones, so these quickly made cells' most strained bonds are probably weaker than those that such measurements see. Only two of three measured orders were right, as H₂ came out harder to free from silicon than from its nitride. Two barriers met their mark of 25% on average, which says little: H₂'s release from silicon was 36% too high, and SiO₂'s typical barrier for H₂O matched a value that a model only extrapolates from the growth of cracks.", "known_errors": "In 14 such reactions of small molecules, all four functionals put the top too low against CCSD(T), by 0.16 to 0.23 eV on average (12 to 18%). So their agreement doesn't bound the error, and a rate may be 10³ to 10⁴ times too high at 25 °C, though tunnelling would raise the true one. Their energies of reaction were 0.03 to 0.05 eV off (4 to 8%). At 26 bonds in films, none of them a sulphide or selenide, our second DFT code agreed in r²SCAN+rVV10 to about 0.01 eV (1 to 2%). So did a 2×2×2 mesh, but for In₂O₃ and silicon's Si–Si, where it was 0.05 to 0.08 eV higher (3 to 13%). The search can miss the molecule's lowest pose near a bond, which leaves a barrier too low. The rest is by the learned potential. In a cell twice as wide, tops moved by 0.05 eV on average (3%) and products by 0.08 eV (13%), mostly down. The choice of random bonds leaves a typical value unsure by about 0.2 eV (11% of a top, and 27% of an energy of reaction), and a lowest value depends on these cells' few most strained bonds. In eight cases of silicon's compounds with no metal, a search with twice the effort moved no lowest or median top or energy of reaction by over 0.07 eV (7% of their mean size).", "definitions": "The molecule H–Y splits across one of the film's bonds M–X, to give M–Y and X–H. Here M is Si, X is O, and Y is the molecule's S. Energies over the free gas include the strain of making room in a cell of fixed volume, which a surface would spare, and which can outweigh the bonds' own energies in a dense film or for a large molecule. The molecule reacts alone, inside the film. A second molecule, a surface, a charge or a radical can lower the barrier greatly. Other reactions, as where H goes to an atom that isn't bonded to M, weren't searched, and may be easier or end lower. These products too may lie lower once they have moved further apart. The top is the path's highest saddle, and the barrier counts from the lowest minimum found before it, which is usually the intact molecule near the bond or bound to M. Its way through the film to that minimum isn't included, and may be the slower step. The potential also proposed other forms of the molecule and of the products near the path's two ends, and the ways between those and the path weren't followed. The energy of reaction is that of the products' lowest form found. Where the film relaxed lower once the gas was taken away, energies count from that. Rates are for one bond, by harmonic transition-state theory, with no tunnelling or back reaction. Only the molecule, M, X and X's own H vibrate, none more softly than 60 cm⁻¹. A prefactor goes with the barrier as given, and so holds the zero-point term. The rate at 1 bar is the rate once there times the chance that a molecule is there, in equilibrium with an ideal gas, and free energies have each gas at 1 bar. The film needn't last at these temperatures.", "search": "The cells have 432 such bonds. The potential searched 24 at random, and 24 more whose tops or products were their cell's lowest in a quicker look at the rest. At the random ones it found a saddle at 23 and products that didn't last at 1. Those counts aren't DFT's.", "summary_eV": {"the lowest top over the free gas": {"r²SCAN+rVV10": 1.0, "r²SCAN": 1.32, "rev-vdW-DF2": 0.95, "PBE0-D3(BJ)": 0.97}, "the barrier at the bond with the lowest top": {"r²SCAN+rVV10": 1.41, "r²SCAN": 1.4, "rev-vdW-DF2": 1.26, "PBE0-D3(BJ)": 1.38}, "the lowest energy of reaction": {"r²SCAN+rVV10": -0.04, "r²SCAN": 0.25, "rev-vdW-DF2": 0.01, "PBE0-D3(BJ)": -0.14}, "a typical top over the free gas": {"r²SCAN+rVV10": 1.99, "r²SCAN": 2.34, "rev-vdW-DF2": 1.87, "PBE0-D3(BJ)": 2.0, "note": "It's over 3 bonds."}, "a typical barrier": {"r²SCAN+rVV10": 2.09, "r²SCAN": 2.09, "rev-vdW-DF2": 1.87, "PBE0-D3(BJ)": 2.09, "note": "It's over 3 bonds."}, "a typical energy of reaction": {"r²SCAN+rVV10": 1.44, "r²SCAN": 1.79, "rev-vdW-DF2": 1.36, "PBE0-D3(BJ)": 1.39, "note": "It's over 3 bonds."}}, "methods_agree_on": {"the sign of the lowest energy of reaction": false, "the sign of a typical energy of reaction": true, "the order of the bonds' tops": false, "the order of their energies of reaction": false}, "bonds": [{"cell": 1, "atoms_M_and_X": [77, 8], "chosen_for": "a low top", "outcome": "The path has one saddle. The barrier counts from another minimum of the molecule's, which lies 0.14 eV under the path's start.", "over_the_free_gas_and_the_bare_film_eV": {"before the top": {"r²SCAN+rVV10": -0.28, "r²SCAN": 0.06, "rev-vdW-DF2": -0.19, "PBE0-D3(BJ)": -0.26}, "top": {"r²SCAN+rVV10": 1.1, "r²SCAN": 1.44, "rev-vdW-DF2": 1.01, "PBE0-D3(BJ)": 1.11}, "products": {"r²SCAN+rVV10": 0.58, "r²SCAN": 0.92, "rev-vdW-DF2": 0.56, "PBE0-D3(BJ)": 0.54}}, "barrier_eV": {"r²SCAN+rVV10": 1.38, "r²SCAN": 1.37, "rev-vdW-DF2": 1.2, "PBE0-D3(BJ)": 1.37}, "r²SCAN+rVV10": {"zero-point_energies_to_add_eV": {"before the top": 0.08, "top": -0.01, "products": 0.15}, "top's_imaginary_wavenumber_with_the_rest_of_the_film_held_per_cm": 886, "bare_film": {"M's_neighbours_Å": "O 1.61, O 1.63, O 1.63, O 1.64", "X's_neighbours_Å": "Si 1.63, Si 1.63", "angles_at_X_from_M_degrees": [117], "distances_Å": {"M–X": 1.63}, "Bader_charges": {"M": 3.25, "X": -1.62}, "gap_at_Γ_eV": {"r²SCAN+rVV10": 6.27, "PBE0-D3(BJ)": 8.3}}, "before the top": {"distances_Å": {"M–X": 1.63, "M–Y": 4.4, "Y–H": 1.34, "X–H": 3.27}, "Bader_charges": {"M": 3.25, "X": -1.62, "Y": 0.09, "H": -0.03}, "Y's_neighbours_Å": "H 1.34, H 1.34", "gap_at_Γ_eV": {"r²SCAN+rVV10": 4.49, "PBE0-D3(BJ)": 6.19}}, "top": {"distances_Å": {"M–X": 1.84, "M–Y": 2.36, "Y–H": 1.6, "X–H": 1.23}, "Bader_charges": {"M": 3.14, "X": -1.54, "Y": -0.45, "H": 0.48}, "gap_at_Γ_eV": {"r²SCAN+rVV10": 5.28, "PBE0-D3(BJ)": 7.03}}, "products": {"distances_Å": {"M–X": 2.18, "M–Y": 2.13, "Y–H": 2.48, "X–H": 0.98}, "Bader_charges": {"M": 3.12, "X": -1.5, "Y": -0.62, "H": 0.68}, "Y's_neighbours_Å": "H 1.34, Si 2.13", "gap_at_Γ_eV": {"r²SCAN+rVV10": 4.55, "PBE0-D3(BJ)": 6.25}}, "atoms_about_M_at_the_top_Å": "Si(M) 0.00 0.00 0.00; O 0.29 0.76 -1.45; O 0.98 0.44 1.28; O -1.34 0.88 0.48; O(X) 1.19 -1.34 -0.41; H(H) 0.24 -2.07 -0.70; S(Y) -1.33 -1.90 -0.44; H -1.62 -1.42 -1.67; O -0.77 -0.62 2.68; Si -0.18 2.30 -1.69; Si 0.71 0.01 2.82; Si -2.53 1.46 -0.44; Si 2.79 -1.15 -0.67; O 3.05 0.11 -1.63; O 3.48 -0.92 0.76; O 0.92 -2.48 -3.48; O 3.37 -2.48 -1.36; O -0.33 -4.44 0.87; O 0.62 -4.26 -1.65", "rates": {"25 °C": {"log10_prefactor_per_s": 13.9, "log10_rate_once_there_per_s": -9.5, "log10_rate_at_1_bar_per_s": -13.6, "its_range_over_the_methods": [-19.4, -12.1], "free_energy_of_reaction_eV": 1.2}, "400 °C": {"log10_prefactor_per_s": 13.1, "log10_rate_once_there_per_s": 2.7, "log10_rate_at_1_bar_per_s": -3.3, "its_range_over_the_methods": [-5.8, -2.6], "free_energy_of_reaction_eV": 1.81}, "900 °C": {"log10_prefactor_per_s": 12.8, "log10_rate_once_there_per_s": 6.9, "log10_rate_at_1_bar_per_s": 0.5, "its_range_over_the_methods": [-1.0, 0.9], "free_energy_of_reaction_eV": 2.58}}}}, {"cell": 1, "atoms_M_and_X": [86, 15], "chosen_for": "being typical", "outcome": "The path has one saddle. The products' lowest form is 0.12 eV under the path's own end.", "over_the_free_gas_and_the_bare_film_eV": {"before the top": {"r²SCAN+rVV10": -0.35, "r²SCAN": -0.02, "rev-vdW-DF2": -0.25, "PBE0-D3(BJ)": -0.36}, "top": {"r²SCAN+rVV10": 2.02, "r²SCAN": 2.38, "rev-vdW-DF2": 1.82, "PBE0-D3(BJ)": 2.07}, "products": {"r²SCAN+rVV10": 1.47, "r²SCAN": 1.83, "rev-vdW-DF2": 1.29, "PBE0-D3(BJ)": 1.46}}, "barrier_eV": {"r²SCAN+rVV10": 2.36, "r²SCAN": 2.4, "rev-vdW-DF2": 2.07, "PBE0-D3(BJ)": 2.43}, "r²SCAN+rVV10": {"zero-point_energies_to_add_eV": {"before the top": 0.07, "top": 0.02, "products": 0.14}, "top's_imaginary_wavenumber_with_the_rest_of_the_film_held_per_cm": 304, "bare_film": {"M's_neighbours_Å": "O 1.61, O 1.62, O 1.62, O 1.63", "X's_neighbours_Å": "Si 1.62, Si 1.62", "angles_at_X_from_M_degrees": [142], "distances_Å": {"M–X": 1.62}, "Bader_charges": {"M": 3.25, "X": -1.64}, "gap_at_Γ_eV": {"r²SCAN+rVV10": 6.27, "PBE0-D3(BJ)": 8.3}}, "before the top": {"distances_Å": {"M–X": 1.62, "M–Y": 3.94, "Y–H": 1.34, "X–H": 3.71}, "Bader_charges": {"M": 3.25, "X": -1.64, "Y": 0.07, "H": -0.02}, "Y's_neighbours_Å": "H 1.34, H 1.34", "gap_at_Γ_eV": {"r²SCAN+rVV10": 4.44, "PBE0-D3(BJ)": 6.13}}, "top": {"distances_Å": {"M–X": 1.91, "M–Y": 2.44, "Y–H": 1.73, "X–H": 1.12}, "Bader_charges": {"M": 3.13, "X": -1.52, "Y": -0.49, "H": 0.53}, "gap_at_Γ_eV": {"r²SCAN+rVV10": 4.8, "PBE0-D3(BJ)": 6.48}}, "products": {"distances_Å": {"M–X": 2.54, "M–Y": 2.14, "Y–H": 3.34, "X–H": 0.97}, "Bader_charges": {"M": 3.1, "X": -1.46, "Y": -0.63, "H": 0.66}, "Y's_neighbours_Å": "H 1.35, Si 2.14", "gap_at_Γ_eV": {"r²SCAN+rVV10": 4.48, "PBE0-D3(BJ)": 6.19}}, "atoms_about_M_at_the_top_Å": "Si(M) 0.00 0.00 0.00; O 0.20 1.57 0.38; O -0.04 -0.83 1.43; O 1.48 -0.62 -0.53; O(X) -0.52 -0.05 -1.84; H(H) -1.48 -0.50 -1.48; S(Y) -2.39 -0.46 -0.01; Si 0.33 -2.40 1.46; H -2.78 0.77 -0.41; Si 1.17 2.72 -0.22; Si -0.95 1.10 -2.96; O -1.80 2.21 -2.16; O 0.37 1.69 -3.64; O -1.90 0.46 -4.06", "rates": {"25 °C": {"log10_prefactor_per_s": 12.7, "log10_rate_once_there_per_s": -27.3, "log10_rate_at_1_bar_per_s": -29.8, "its_range_over_the_methods": [-35.9, -26.5], "free_energy_of_reaction_eV": 2.07}, "400 °C": {"log10_prefactor_per_s": 12.1, "log10_rate_once_there_per_s": -5.6, "log10_rate_at_1_bar_per_s": -10.6, "its_range_over_the_methods": [-13.3, -9.2], "free_energy_of_reaction_eV": 2.68}, "900 °C": {"log10_prefactor_per_s": 11.9, "log10_rate_once_there_per_s": 1.8, "log10_rate_at_1_bar_per_s": -3.8, "its_range_over_the_methods": [-5.4, -3.0], "free_energy_of_reaction_eV": 3.42}}}}, {"cell": 2, "atoms_M_and_X": [105, 38], "chosen_for": "being typical", "outcome": "The path has one saddle.", "over_the_free_gas_and_the_bare_film_eV": {"before the top": {"r²SCAN+rVV10": 0.47, "r²SCAN": 0.83, "rev-vdW-DF2": 0.58, "PBE0-D3(BJ)": 0.48}, "top": {"r²SCAN+rVV10": 1.92, "r²SCAN": 2.29, "rev-vdW-DF2": 1.84, "PBE0-D3(BJ)": 1.94}, "products": {"r²SCAN+rVV10": 1.35, "r²SCAN": 1.72, "rev-vdW-DF2": 1.34, "PBE0-D3(BJ)": 1.3}}, "barrier_eV": {"r²SCAN+rVV10": 1.45, "r²SCAN": 1.46, "rev-vdW-DF2": 1.26, "PBE0-D3(BJ)": 1.45}, "r²SCAN+rVV10": {"zero-point_energies_to_add_eV": {"before the top": 0.11, "top": 0.01, "products": 0.16}, "top's_imaginary_wavenumber_with_the_rest_of_the_film_held_per_cm": 356, "bare_film": {"M's_neighbours_Å": "O 1.61, O 1.62, O 1.62, O 1.64", "X's_neighbours_Å": "Si 1.62, Si 1.63", "angles_at_X_from_M_degrees": [128], "distances_Å": {"M–X": 1.62}, "Bader_charges": {"M": 3.27, "X": -1.63}, "gap_at_Γ_eV": {"r²SCAN+rVV10": 6.22, "PBE0-D3(BJ)": 8.25}}, "before the top": {"distances_Å": {"M–X": 1.62, "M–Y": 3.7, "Y–H": 1.33, "X–H": 1.92}, "Bader_charges": {"M": 3.27, "X": -1.63, "Y": 0.08, "H": -0.02}, "Y's_neighbours_Å": "H 1.33, H 1.33", "gap_at_Γ_eV": {"r²SCAN+rVV10": 4.42, "PBE0-D3(BJ)": 6.12}}, "top": {"distances_Å": {"M–X": 1.83, "M–Y": 2.43, "Y–H": 1.65, "X–H": 1.15}, "Bader_charges": {"M": 3.16, "X": -1.53, "Y": -0.48, "H": 0.51}, "gap_at_Γ_eV": {"r²SCAN+rVV10": 5.04, "PBE0-D3(BJ)": 6.74}}, "products": {"distances_Å": {"M–X": 2.56, "M–Y": 2.11, "Y–H": 2.7, "X–H": 0.98}, "Bader_charges": {"M": 3.13, "X": -1.47, "Y": -0.68, "H": 0.66}, "Y's_neighbours_Å": "H 1.34, Si 2.11", "gap_at_Γ_eV": {"r²SCAN+rVV10": 4.8, "PBE0-D3(BJ)": 6.5}}, "atoms_about_M_at_the_top_Å": "Si(M) 0.00 0.00 0.00; O -0.53 -1.10 -1.09; O -0.63 1.48 -0.40; O 1.60 0.41 -0.31; O(X) 0.52 -1.23 1.25; H(H) -0.50 -1.15 1.77; S(Y) -1.78 -0.12 1.65; H -1.16 0.77 2.44; Si 1.84 -1.74 2.11; O 2.38 -0.41 2.87; O 2.75 -2.53 1.04; O 1.37 -2.75 3.30; O -0.89 -3.91 2.20; O -3.14 -2.57 2.63; O -1.02 -2.38 4.32", "rates": {"25 °C": {"log10_prefactor_per_s": 14.1, "log10_rate_once_there_per_s": -10.4, "log10_rate_at_1_bar_per_s": -28.0, "its_range_over_the_methods": [-34.3, -26.6], "free_energy_of_reaction_eV": 1.98}, "400 °C": {"log10_prefactor_per_s": 13.3, "log10_rate_once_there_per_s": 2.4, "log10_rate_at_1_bar_per_s": -9.8, "its_range_over_the_methods": [-12.6, -9.2], "free_energy_of_reaction_eV": 2.61}, "900 °C": {"log10_prefactor_per_s": 13.0, "log10_rate_once_there_per_s": 6.8, "log10_rate_at_1_bar_per_s": -3.4, "its_range_over_the_methods": [-5.0, -3.0], "free_energy_of_reaction_eV": 3.4}}}}, {"cell": 3, "atoms_M_and_X": [101, 16], "chosen_for": "being typical", "outcome": "The path has one saddle. The products' lowest form is 0.05 eV under the path's own end.", "over_the_free_gas_and_the_bare_film_eV": {"before the top": {"r²SCAN+rVV10": -0.4, "r²SCAN": -0.07, "rev-vdW-DF2": -0.31, "PBE0-D3(BJ)": -0.4}, "top": {"r²SCAN+rVV10": 2.04, "r²SCAN": 2.35, "rev-vdW-DF2": 1.96, "PBE0-D3(BJ)": 2.0}, "products": {"r²SCAN+rVV10": 1.51, "r²SCAN": 1.82, "rev-vdW-DF2": 1.44, "PBE0-D3(BJ)": 1.42}}, "barrier_eV": {"r²SCAN+rVV10": 2.44, "r²SCAN": 2.42, "rev-vdW-DF2": 2.27, "PBE0-D3(BJ)": 2.4}, "r²SCAN+rVV10": {"zero-point_energies_to_add_eV": {"before the top": 0.07, "top": 0.08, "products": 0.14}, "top's_imaginary_wavenumber_with_the_rest_of_the_film_held_per_cm": 118, "bare_film": {"M's_neighbours_Å": "O 1.59, O 1.60, O 1.61, O 1.63", "X's_neighbours_Å": "Si 1.61, Si 1.61", "angles_at_X_from_M_degrees": [158], "distances_Å": {"M–X": 1.61}, "Bader_charges": {"M": 3.27, "X": -1.64}, "gap_at_Γ_eV": {"r²SCAN+rVV10": 6.23, "PBE0-D3(BJ)": 8.24}}, "before the top": {"distances_Å": {"M–X": 1.6, "M–Y": 6.5, "Y–H": 1.34, "X–H": 5.74}, "Bader_charges": {"M": 3.27, "X": -1.64, "Y": 0.07, "H": -0.01}, "Y's_neighbours_Å": "H 1.34, H 1.34", "gap_at_Γ_eV": {"r²SCAN+rVV10": 4.47, "PBE0-D3(BJ)": 6.13}}, "top": {"distances_Å": {"M–X": 1.92, "M–Y": 2.34, "Y–H": 1.87, "X–H": 1.04}, "Bader_charges": {"M": 3.14, "X": -1.52, "Y": -0.56, "H": 0.6}, "gap_at_Γ_eV": {"r²SCAN+rVV10": 4.46, "PBE0-D3(BJ)": 6.14}}, "products": {"distances_Å": {"M–X": 3.32, "M–Y": 2.13, "Y–H": 2.27, "X–H": 0.97}, "Bader_charges": {"M": 3.13, "X": -1.46, "Y": -0.65, "H": 0.64}, "Y's_neighbours_Å": "H 1.35, Si 2.13", "gap_at_Γ_eV": {"r²SCAN+rVV10": 5.0, "PBE0-D3(BJ)": 6.73}}, "atoms_about_M_at_the_top_Å": "Si(M) 0.00 0.00 0.00; O 0.75 -0.39 -1.37; O 0.18 -1.24 1.06; O 1.05 1.02 0.82; O(X) -0.89 1.54 -0.71; H(H) -1.59 0.92 -1.17; S(Y) -2.12 -0.79 -0.62; H -1.62 -1.64 -1.53; Si 2.57 1.39 0.41; Si -0.57 -1.69 2.38; Si -1.58 3.02 -0.34; O -1.21 3.42 1.18; O -3.17 2.76 -0.46; O -0.88 4.07 -1.38", "rates": {"25 °C": {"log10_prefactor_per_s": 11.6, "log10_rate_once_there_per_s": -29.6, "log10_rate_at_1_bar_per_s": -31.3, "its_range_over_the_methods": [-36.6, -29.9], "free_energy_of_reaction_eV": 2.13}, "400 °C": {"log10_prefactor_per_s": 11.5, "log10_rate_once_there_per_s": -6.7, "log10_rate_at_1_bar_per_s": -11.4, "its_range_over_the_methods": [-13.7, -10.8], "free_energy_of_reaction_eV": 2.73}, "900 °C": {"log10_prefactor_per_s": 11.5, "log10_rate_once_there_per_s": 1.0, "log10_rate_at_1_bar_per_s": -4.4, "its_range_over_the_methods": [-5.8, -4.1], "free_energy_of_reaction_eV": 3.49}}}}, {"cell": 3, "atoms_M_and_X": [102, 36], "chosen_for": "low products", "outcome": "The path has one saddle. The barrier counts from another minimum of the molecule's, which lies 0.34 eV under the path's start.", "over_the_free_gas_and_the_bare_film_eV": {"before the top": {"r²SCAN+rVV10": -0.4, "r²SCAN": -0.07, "rev-vdW-DF2": -0.3, "PBE0-D3(BJ)": -0.4}, "top": {"r²SCAN+rVV10": 1.07, "r²SCAN": 1.36, "rev-vdW-DF2": 0.98, "PBE0-D3(BJ)": 1.04}, "products": {"r²SCAN+rVV10": -0.04, "r²SCAN": 0.25, "rev-vdW-DF2": 0.01, "PBE0-D3(BJ)": -0.14}}, "barrier_eV": {"r²SCAN+rVV10": 1.47, "r²SCAN": 1.43, "rev-vdW-DF2": 1.28, "PBE0-D3(BJ)": 1.45}, "r²SCAN+rVV10": {"zero-point_energies_to_add_eV": {"before the top": 0.07, "top": -0.01, "products": 0.15}, "top's_imaginary_wavenumber_with_the_rest_of_the_film_held_per_cm": 880, "bare_film": {"M's_neighbours_Å": "O 1.62, O 1.63, O 1.63, O 1.64", "X's_neighbours_Å": "Si 1.64, Si 1.64", "angles_at_X_from_M_degrees": [128], "distances_Å": {"M–X": 1.64}, "Bader_charges": {"M": 3.25, "X": -1.62}, "gap_at_Γ_eV": {"r²SCAN+rVV10": 6.23, "PBE0-D3(BJ)": 8.24}}, "before the top": {"distances_Å": {"M–X": 1.64, "M–Y": 4.49, "Y–H": 1.34, "X–H": 2.33}, "Bader_charges": {"M": 3.25, "X": -1.63, "Y": 0.06, "H": -0.01}, "Y's_neighbours_Å": "H 1.34, H 1.34", "gap_at_Γ_eV": {"r²SCAN+rVV10": 4.47, "PBE0-D3(BJ)": 6.13}}, "top": {"distances_Å": {"M–X": 1.91, "M–Y": 2.36, "Y–H": 1.53, "X–H": 1.33}, "Bader_charges": {"M": 3.15, "X": -1.53, "Y": -0.41, "H": 0.4}, "gap_at_Γ_eV": {"r²SCAN+rVV10": 5.62, "PBE0-D3(BJ)": 7.4}}, "products": {"distances_Å": {"M–X": 2.86, "M–Y": 2.11, "Y–H": 3.44, "X–H": 0.97}, "Bader_charges": {"M": 3.12, "X": -1.48, "Y": -0.6, "H": 0.67}, "Y's_neighbours_Å": "H 1.35, Si 2.11", "gap_at_Γ_eV": {"r²SCAN+rVV10": 4.7, "PBE0-D3(BJ)": 6.37}}, "atoms_about_M_at_the_top_Å": "Si(M) 0.00 0.00 0.00; O -0.77 -0.86 -1.16; O -1.05 0.92 0.88; O 0.69 1.12 -1.02; O(X) -0.13 -1.49 1.20; H(H) 1.20 -1.50 1.14; S(Y) 2.21 -0.45 0.68; H 2.51 -0.98 -0.52; Si -0.74 -1.46 2.72; O -2.14 -0.64 2.69; O 0.36 -0.63 3.59; O -2.03 -3.04 -0.30; O -1.03 -2.94 3.27", "rates": {"25 °C": {"log10_prefactor_per_s": 13.3, "log10_rate_once_there_per_s": -11.4, "log10_rate_at_1_bar_per_s": -13.1, "its_range_over_the_methods": [-18.0, -11.6], "free_energy_of_reaction_eV": 0.58}, "400 °C": {"log10_prefactor_per_s": 12.6, "log10_rate_once_there_per_s": 1.6, "log10_rate_at_1_bar_per_s": -3.0, "its_range_over_the_methods": [-5.2, -2.3], "free_energy_of_reaction_eV": 1.18}, "900 °C": {"log10_prefactor_per_s": 12.4, "log10_rate_once_there_per_s": 6.1, "log10_rate_at_1_bar_per_s": 0.7, "its_range_over_the_methods": [-0.5, 1.1], "free_energy_of_reaction_eV": 1.94}}}}, {"cell": 3, "atoms_M_and_X": [106, 36], "chosen_for": "a low top", "outcome": "The path has one saddle. The barrier counts from another minimum of the molecule's, which lies 0.02 eV under the path's start.", "over_the_free_gas_and_the_bare_film_eV": {"before the top": {"r²SCAN+rVV10": -0.42, "r²SCAN": -0.09, "rev-vdW-DF2": -0.31, "PBE0-D3(BJ)": -0.41}, "top": {"r²SCAN+rVV10": 1.0, "r²SCAN": 1.32, "rev-vdW-DF2": 0.95, "PBE0-D3(BJ)": 0.97}, "products": {"r²SCAN+rVV10": 0.21, "r²SCAN": 0.52, "rev-vdW-DF2": 0.26, "PBE0-D3(BJ)": 0.11}}, "barrier_eV": {"r²SCAN+rVV10": 1.41, "r²SCAN": 1.4, "rev-vdW-DF2": 1.26, "PBE0-D3(BJ)": 1.38}, "r²SCAN+rVV10": {"zero-point_energies_to_add_eV": {"before the top": 0.08, "top": 0.0, "products": 0.14}, "top's_imaginary_wavenumber_with_the_rest_of_the_film_held_per_cm": 361, "bare_film": {"M's_neighbours_Å": "O 1.61, O 1.62, O 1.62, O 1.64", "X's_neighbours_Å": "Si 1.64, Si 1.64", "angles_at_X_from_M_degrees": [128], "distances_Å": {"M–X": 1.64}, "Bader_charges": {"M": 3.26, "X": -1.62}, "gap_at_Γ_eV": {"r²SCAN+rVV10": 6.23, "PBE0-D3(BJ)": 8.24}}, "before the top": {"distances_Å": {"M–X": 1.64, "M–Y": 3.57, "Y–H": 1.34, "X–H": 2.75}, "Bader_charges": {"M": 3.26, "X": -1.63, "Y": 0.05, "H": -0.02}, "Y's_neighbours_Å": "H 1.34, H 1.34", "gap_at_Γ_eV": {"r²SCAN+rVV10": 4.37, "PBE0-D3(BJ)": 6.03}}, "top": {"distances_Å": {"M–X": 1.86, "M–Y": 2.47, "Y–H": 1.72, "X–H": 1.13}, "Bader_charges": {"M": 3.15, "X": -1.54, "Y": -0.48, "H": 0.55}, "gap_at_Γ_eV": {"r²SCAN+rVV10": 4.9, "PBE0-D3(BJ)": 6.55}}, "products": {"distances_Å": {"M–X": 2.94, "M–Y": 2.13, "Y–H": 2.79, "X–H": 0.96}, "Bader_charges": {"M": 3.12, "X": -1.44, "Y": -0.65, "H": 0.65}, "Y's_neighbours_Å": "H 1.34, Si 2.13", "gap_at_Γ_eV": {"r²SCAN+rVV10": 4.76, "PBE0-D3(BJ)": 6.45}}, "atoms_about_M_at_the_top_Å": "Si(M) 0.00 0.00 0.00; O 0.92 0.92 0.98; O -0.70 -1.34 0.69; O -1.43 0.84 -0.13; O(X) 0.59 0.69 -1.63; H(H) 1.43 -0.05 -1.70; S(Y) 1.91 -1.38 -0.72; H 1.17 -2.26 -1.41; Si -0.09 1.70 -2.75; O -1.10 2.66 -1.93; O -0.87 0.74 -3.80; O 1.02 2.53 -3.58", "rates": {"25 °C": {"log10_prefactor_per_s": 13.6, "log10_rate_once_there_per_s": -10.3, "log10_rate_at_1_bar_per_s": -12.1, "its_range_over_the_methods": [-17.5, -11.2], "free_energy_of_reaction_eV": 0.82}, "400 °C": {"log10_prefactor_per_s": 12.9, "log10_rate_once_there_per_s": 2.3, "log10_rate_at_1_bar_per_s": -2.6, "its_range_over_the_methods": [-5.0, -2.2], "free_energy_of_reaction_eV": 1.4}, "900 °C": {"log10_prefactor_per_s": 12.7, "log10_rate_once_there_per_s": 6.6, "log10_rate_at_1_bar_per_s": 0.9, "its_range_over_the_methods": [-0.5, 1.1], "free_energy_of_reaction_eV": 2.13}}}}], "run_times": ["r²SCAN+rVV10 relaxation of the film alone, in VASP, 3 runs (108 atoms): 171 to 280 s each on 16 vCPUs (AMD EPYC, Intel Xeon).", "a search for the reaction's paths with the learned potential PET-MAD and D3(BJ), 3 runs (111 atoms): 3,345 to 4,086 s each on 8 vCPUs (AMD EPYC).", "r²SCAN+rVV10 search for the saddle and its two sides, in VASP, with the learned potential PET-MAD choosing the steps, 6 runs (111 atoms): 1,693 to 4,022 s each on 16 vCPUs (AMD EPYC, Intel Xeon).", "r²SCAN+rVV10 relaxation of the products, in VASP, with the learned potential PET-MAD choosing the steps, 6 runs (111 atoms): 190 to 569 s each on 16 vCPUs (AMD EPYC, Intel Xeon).", "single points in r²SCAN+rVV10, then rev-vdW-DF2, then r²SCAN, then PBE0-D3(BJ), in VASP, 22 runs (3 to 111 atoms): 213 to 1,728 s each on 16 vCPUs (AMD EPYC, Intel Xeon).", "r²SCAN+rVV10 vibrations of the reacting atoms, by finite differences, in VASP, 24 runs (108 to 111 atoms): 556 to 2,281 s each on 16 vCPUs (AMD EPYC, Intel Xeon).", "r²SCAN+rVV10 single points with no spin, opposed spins and as a triplet, in VASP, 12 runs (111 atoms): 381 to 1,075 s each on 16 vCPUs (AMD EPYC, Intel Xeon).", "r²SCAN+rVV10 relaxation of the film once the gas is taken out, in VASP, with the learned potential PET-MAD choosing the steps, 6 runs (108 atoms): 187 to 399 s each on 16 vCPUs (AMD EPYC, Intel Xeon).", "r²SCAN+rVV10 relaxation and vibrations of the free gas, in VASP (3 atoms): 383 s on 16 vCPUs (AMD EPYC)."]}